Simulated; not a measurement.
{"material": "amorphous La₂Si₂O₇", "defect": "Ba in place of La", "method": "These results are calculated by density functional theory, in the hybrid HSE06 unless a key names another functional. The film is modelled by 6 periodic cells, with no surface, which were chosen from 8 for a low energy, a wide gap and few dangling bonds. First the learned potential PET-MAD-S 1.6 quenched them from the melt at about 70 K/ps, with springs to keep hot anions from pairing. r²SCAN then aged each by keeping whichever of over 100 local disturbances lowered it, and r²SCAN+rVV10 relaxed it to zero stress. Plain r²SCAN then relaxed its atoms once more. Each site is a random La atom of a cell. The film only relaxes about the defect, and isn't melted or annealed with it, so an impurity that was there during growth may be bonded otherwise. Our plane-wave PAW DFT code relaxed each charge at fixed volume and spin, first in r²SCAN (500 eV) from distorted starts and from the neighbouring charges' structures, and then in HSE06 (450 eV) from the best of those, at Γ. Spin–orbit coupling and zero-point motion are left out. Charged cells have Kumagai and Oba's correction, and vertical levels that of Gake et al., both in our own code, with the film's dielectric constants from perturbation theory in r²SCAN, at Γ in one to three of its cells.", "known_error": "In our tests, mostly on vacancies, H and main-group guests in oxides and nitrides, a site's thermodynamic level in HSE06 moved by 0.05 eV in VASP at the same structures (root mean square), by 0.2 in a cell four times as large, and by 0.2 with 60% more starts, which moved a mean of six sites by 0.1. Most hardly moved, and a few by 1 eV or more. Those starts moved HSE06's vertical levels by 0.4 eV, and formation energies in both HSE06 and r²SCAN by 0.2, apart from two sites in Si₃N₄. Where we compared them, HSE06's gaps of such cells lay from about 1.5 eV under measured ones (SiO₂ and AlN) to about 1 over (Nb₂O₅), so whether a level near an edge is in a real film's gap isn't settled.", "check_against_measurements": "In HSE06, eleven vertical levels in amorphous oxides were 0.9 eV from measured absorption, photoemission and detrapping energies (root mean square), which misses our bar of 0.6, though an absorption also has the attraction that these leave out. The error in a change was 1.2 eV, against 2.1 for predicting none. HSE06's thermodynamic levels in two silicate glasses failed against redox potentials in melts: under 80% of pairs were in order, and changes were worse than predicting none. A melt compensates each charge and these cells don't, and the errors follow the defect's charge, by about 1 eV for each unit.", "definitions": "A level is the Fermi level at which two relaxed charges are equal in energy, whatever barrier lies between them. A vertical level keeps the atoms of its first charge, and has no attraction between electron and hole. Each method's edges are its own highest filled and lowest empty levels of the same cell with nothing added. They can be tail states, and they and the film's own traps can lie on the miscoordinated atoms that a fast quench leaves. U is the level at which a charge gains an electron less that at which it loses one. It is given only at sites where every carrier is on or beside the defect, and the spin on the Ba changes in both steps with no bond between anions made or broken, so its mean needn't be the difference of the mean levels. A carrier counts as spread if under about half of it lies in a sphere of 15 atoms' volume. So small a cell can't hold a shallow, hydrogen-like state. A state with no unpaired electron is spin-restricted. Each method has its own state of each charge, which is the lowest that it found, except that one with a spread carrier has to be 0.7 eV lower to count, and one with a carrier trapped elsewhere 0.5 eV. Charges that weren't tried can be lower, as the film itself can trap further carriers. A bond is any contact within 0.45 Å of the covalent radii's sum that no third atom bridges at over 80°. Formation energies have the Fermi level at the method's own valence edge, and exchange atoms with bcc Ba and double hcp La. They leave out what the glass itself gained, where undoing the defect shows a gain. If the Ba held all the change, its formal valence would be the charge plus 3. An atom's spin or share is that in its Voronoi cell.", "charges_tried": ["0", "−1"], "site": "1 of 6", "place_angstrom": [9.4, 4.16, 9.6], "bonds_of_the_La_that_was_there_in_r2scan": "O at 2.24, O at 2.42, O at 2.44, O at 2.53, O at 2.56, O at 2.73, O at 3.14 Å", "the_host_cells_atoms_by_number_of_bonds_in_r2scan": {"La": {"6": 1, "7": 9, "8": 8, "9": 2}, "O": {"2": 4, "3": 41, "4": 25}, "Si": {"4": 20}}, "structure_before_relaxing_made_from_the_r2scan_host": {"lattice_angstrom": [[11.653, -0.298, -0.091], [-0.302, 11.568, 0.179], [-0.093, 0.178, 11.72]], "positions_angstrom": {"La1": [3.05, 7.36, 1.51], "La2": [6.47, 0.7, 4.07], "La3": [3.47, 11.09, 6.94], "La4": [6.36, 5.7, 11.92], "La5": [8.95, 8.42, 9.09], "La6": [4.01, 3.7, 6.88], "La7": [3.03, 3.12, 10.58], "La8": [7.84, 4.84, 3.77], "La9": [9.63, 1.43, 6.59], "La10": [5.71, 7.01, 6.27], "La11": [9.17, 8.69, 0.76], "La12": [8.57, 8.97, 4.64], "La13": [1.83, 1.69, 4.44], "La14": [5.5, 8.92, 10.52], "La15": [0.8, 5.25, 5.15], "La16": [1.0, 9.19, 10.08], "La17": [8.25, 2.03, 0.75], "La18": [0.55, 9.43, 4.1], "La19": [11.39, 0.55, 10.9], "O20": [3.84, 5.47, 2.42], "O21": [8.76, 4.33, 6.16], "O22": [4.44, 1.96, 8.68], "O23": [2.73, 4.1, 4.5], "O24": [10.22, 10.45, 3.8], "O25": [8.05, 2.73, 8.0], "O26": [0.82, 5.03, 11.79], "O27": [10.61, 6.12, 10.33], "O28": [3.31, 9.56, 11.32], "O29": [4.71, 10.83, 9.09], "O30": [1.0, 10.98, 5.93], "O31": [3.72, 4.87, 9.14], "O32": [5.69, 11.17, 6.44], "O33": [7.97, -0.02, 8.05], "O34": [0.23, 3.85, 2.39], "O35": [10.78, 2.97, 7.98], "O36": [6.52, 0.99, 10.16], "O37": [7.56, 9.22, 2.39], "O38": [1.23, 7.6, 6.42], "O39": [7.45, 6.61, 2.19], "O40": [8.63, 6.14, 8.18], "O41": [8.06, 11.12, 5.7], "O42": [10.46, 9.49, 10.63], "O43": [6.14, 7.95, 4.11], "O44": [10.28, 7.98, 2.83], "O45": [1.17, 2.32, 9.37], "O46": [5.41, 7.98, 1.34], "O47": [3.39, 6.13, 6.46], "O48": [8.51, 0.49, 2.81], "O49": [10.4, 10.99, 7.6], "O50": [1.55, 3.96, 7.16], "O51": [1.65, 11.4, 3.25], "O52": [1.45, 2.31, 0.5], "O53": [10.66, 6.03, 1.2], "O54": [1.34, 11.13, 11.65], "O55": [3.66, 11.09, 1.59], "O56": [4.09, 11.18, 4.22], "O57": [7.81, 4.11, 11.17], "O58": [0.66, 1.55, 6.87], "O59": [7.17, 2.53, 5.49], "O60": [6.12, 1.41, 1.72], "O61": [10.69, 6.03, 6.61], "O62": [3.95, 0.71, 10.83], "O63": [10.16, -0.5, 1.01], "O64": [0.85, 6.93, 3.27], "O65": [4.82, 3.41, 0.33], "O66": [7.3, 9.07, 7.2], "O67": [8.18, 6.73, 5.61], "O68": [11.04, 1.25, 2.76], "O69": [9.22, 3.16, 2.77], "O70": [10.53, 2.89, 11.73], "O71": [5.28, 4.91, 4.62], "O72": [1.35, 10.97, 8.48], "O73": [6.67, 3.88, 2.0], "O74": [4.08, 6.75, 11.0], "O75": [11.21, 8.07, 8.29], "O76": [10.62, 8.46, 5.73], "O77": [5.19, 7.18, 8.74], "O78": [3.65, 8.7, 6.68], "O79": [7.6, 7.63, 10.94], "O80": [2.58, 7.3, 8.74], "O81": [3.49, 1.66, 5.88], "O82": [9.09, 1.1, 10.24], "O83": [4.41, 2.93, 3.01], "O84": [7.55, 10.25, 10.46], "O85": [6.26, 4.59, 7.09], "O86": [11.2, 2.86, 4.73], "O87": [2.76, 9.1, 3.09], "O88": [10.27, 5.47, 3.82], "O89": [0.98, 7.61, 11.83], "Si90": [9.04, 5.86, 6.67], "Si91": [5.41, 2.85, 1.72], "Si92": [0.38, 3.47, 0.78], "Si93": [0.31, 11.45, 7.35], "Si94": [5.01, 0.74, 9.56], "Si95": [6.53, 7.95, 2.53], "Si96": [10.01, -0.03, 2.56], "Si97": [7.11, 10.66, 6.96], "Si98": [7.39, 3.51, 6.77], "Si99": [7.89, 0.19, 9.69], "Si100": [11.33, 7.54, 6.81], "Si101": [3.9, 6.44, 9.42], "Si102": [0.68, 2.85, 7.93], "Si103": [2.75, 7.46, 7.09], "Si104": [-0.1, 6.41, 11.7], "Si105": [10.93, 6.48, 2.76], "Si106": [3.11, 10.69, 3.06], "Si107": [4.08, 4.46, 3.64], "Si108": [2.93, 11.05, 11.85], "Si109": [10.71, 2.8, 3.18], "Ba110": [9.4, 4.16, 9.6]}}, "gap_in_hse06_ev": 6.17, "gap_in_r2scan_ev": 4.92, "levels": [{"charges": "0/−1", "above_valence_edge_in_hse06_ev": 1.22, "below_conduction_edge_in_hse06_ev": 4.95, "above_valence_edge_in_r2scan_ev": 0.52, "notes_on_hse06": ["Here the spin changes on the atoms beside the Ba, and hardly on the Ba itself."]}], "vertical_levels": [{"from_charge": "0", "to_charge": "−1", "above_valence_edge_in_hse06_ev": 3.13, "below_conduction_edge_in_hse06_ev": 3.03}], "states_in_hse06": [{"charge": "0", "unpaired_electrons": 1, "carriers": "on or beside the defect", "lowest_of_the_charges_tried_at_fermi_levels": "below 1.22 eV", "formation_energy_in_r2scan_ev": 3.93, "bonds_of_the_added_Ba": "O at 2.53, O at 2.55, O at 2.73, O at 2.74, O at 2.78, O at 2.87, O at 3.25 Å", "atoms_with_most_spin": [{"atom": "O57", "spin": 0.83, "from_the_added_atom_angstrom": 2.5, "bonds": "La at 2.42, La at 2.45, Ba at 2.55 Å"}, {"atom": "O73", "spin": 0.13, "from_the_added_atom_angstrom": 4.9, "bonds": "Si at 1.66, La at 2.39, La at 2.41, La at 2.77 Å"}], "other_minima": [{"uncorrected_energy_over_this_in_hse06_ev": 0.06, "unpaired_electrons": 1}, {"uncorrected_energy_over_this_in_hse06_ev": 0.84, "unpaired_electrons": 1}], "unpaired_electrons_tried_in_either_method": [1], "starts": {"HSE06": 3, "r²SCAN": 9}, "largest_force_ev_per_angstrom": 0.05, "relaxed_positions_of_atoms_that_moved_over_0.15_angstrom": {"La4": [6.11, 5.86, 12.11], "La17": [8.31, 1.83, 0.81], "O25": [8.01, 2.56, 7.84], "O26": [0.39, 5.06, 11.54], "O27": [10.37, 6.62, 10.43], "O39": [7.32, 6.61, 2.32], "O40": [8.53, 6.29, 8.08], "O43": [6.1, 8.11, 4.18], "O52": [1.45, 2.46, 0.38], "O57": [7.64, 4.11, 11.42], "O59": [7.17, 2.62, 5.32], "O70": [10.45, 2.71, 11.81], "O73": [6.76, 3.86, 1.87], "O79": [7.45, 7.61, 11.05], "Si104": [-0.28, 6.56, 11.69]}}, {"charge": "−1", "unpaired_electrons": 0, "lowest_of_the_charges_tried_at_fermi_levels": "above 1.22 eV", "formation_energy_in_r2scan_ev": 4.45, "correction_included_in_hse06_ev": 0.13, "bonds_of_the_added_Ba": "O at 2.47, O at 2.56, O at 2.73, O at 2.80, O at 2.84, O at 2.92, O at 3.25 Å", "unpaired_electrons_tried_in_either_method": [0], "starts": {"HSE06": 1, "r²SCAN": 7}, "largest_force_ev_per_angstrom": 0.021, "relaxed_positions_of_atoms_that_moved_over_0.15_angstrom": {"O25": [8.03, 2.52, 7.81], "O26": [0.38, 5.09, 11.55], "O27": [10.44, 6.72, 10.45], "O33": [8.07, -0.18, 8.08], "O35": [10.81, 2.88, 7.84], "O40": [8.53, 6.37, 8.07], "O42": [10.47, 9.66, 10.62], "O52": [1.47, 2.51, 0.4], "O59": [7.21, 2.64, 5.29], "O63": [10.26, -0.63, 1.08], "O70": [10.47, 2.72, 11.81], "Si104": [-0.25, 6.6, 11.72]}}]}